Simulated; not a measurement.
{"formula": "La4Rh3Ga", "space_group": "Pmm2", "property": "electric field gradients and quadrupole couplings", "method": {"name": "r²SCAN", "program": "dft", "known_error": "In our tests on 74 crystals, 83 quadrupole couplings of various elements lay typically 10% from the measured ones, and within 25% four times in five, though small ones can be far off."}, "notes": ["The gradients are for atoms at rest. Vzz is the tensor's principal value of largest size. A coupling is the size of eQVzz/h, for the isotope's tabulated quadrupole moment Q (Stone, IAEA, INDC(NDS)-0833, 2021). A site's number counts its element's sites in the structure's order."], "caution": "Some of these results are doubtful; see the notes after them.", "structure": {"cell": {"a": 4.035, "b": 4.487, "c": 10.932}, "sites": [["La", "1a", 0, 0, 0], ["La", "1b", 0, 0.5, 0.2962], ["La", "1c", 0.5, 0, 0.509], ["La", "1d", 0.5, 0.5, 0.7717], ["Rh", "1a", 0, 0, 0.7387], ["Rh", "1b", 0, 0.5, 0.5486], ["Rh", "1c", 0.5, 0, 0.2063], ["Ga", "1d", 0.5, 0.5, 0.0813]], "relaxed_in": "r²SCAN", "starting_structure": "a calculated one from the Alexandria database"}, "values": {"sites": {"La1": {"Vzz_1e21_V_per_m2": 6.29, "asymmetry": 0.79, "isotope": "139La", "quadrupole_coupling_size_MHz": 31.3, "highest_NQR_line_MHz": 6.26}, "La2": {"Vzz_1e21_V_per_m2": -4.53, "asymmetry": 0.97, "isotope": "139La", "quadrupole_coupling_size_MHz": 22.5, "highest_NQR_line_MHz": 4.34}, "La3": {"Vzz_1e21_V_per_m2": -4.1, "asymmetry": 0.45, "isotope": "139La", "quadrupole_coupling_size_MHz": 20.4, "highest_NQR_line_MHz": 4.29}, "La4": {"Vzz_1e21_V_per_m2": -3.77, "asymmetry": 0.49, "isotope": "139La", "quadrupole_coupling_size_MHz": 18.8, "highest_NQR_line_MHz": 3.92}, "Rh1": {"Vzz_1e21_V_per_m2": -4.4, "asymmetry": 0.2}, "Rh2": {"Vzz_1e21_V_per_m2": -5.33, "asymmetry": 0.12}, "Rh3": {"Vzz_1e21_V_per_m2": -9.95, "asymmetry": 0.67}, "Ga": {"Vzz_1e21_V_per_m2": 6.55, "asymmetry": 0.12, "Vzz_axis": "along a", "isotope": "69Ga", "quadrupole_coupling_size_MHz": 27.1, "highest_NQR_line_MHz": 13.6}}}, "ground_state": {"method": "r²SCAN", "program": "dft", "energy_above_hull_meV_per_atom": 47, "magnetic_order": "none"}, "notes_on_the_results": {"notes": ["By Löwdin's projections, Ga's p orbital along the axis of Vzz holds 0.68 electrons, and the two across it 0.80 each on average. These counts move charge from anions to cations, so they compare only between sites with like neighbours, and to about 0.03 electron. In our tests an imbalance of under 0.2 electron followed the gradient poorly.", "At La1, La2, La3, La4, Rh1, Rh2 and Rh3, a coarser mesh of k-points may change the gradient by up to a quarter, or by 0.04 × 10²¹ V/m² where it is small.", "Where the asymmetry is near 1, Vzz's sign and axis say little."]}, "run_times": {"this_property": ["r²SCAN single point with electric field gradients, 2 runs (8 atoms): 22 s (880 k-points) and 37 s (1,920 k-points) on 16 vCPUs (AMD EPYC).", "r²SCAN single point (8 atoms, 432 k-points): 48 s on 4 vCPUs (AMD EPYC).", "Together these used 19 vCPU-minutes."]}}